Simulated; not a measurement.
{"formula": "HfTiP2", "space_group": "P-3m1", "property": "optical response and colour of a metal", "method": {"name": "r²SCAN", "program": "dft", "known_error": "In our tests on 21 metals, its reflectance near 633 nm missed the measured one by 4 percentage points in the median, but by 19 to 28 in copper, TiN and AuAl₂, and in an earlier test by 38 in VN."}, "notes": ["The spectrum is that of independent particles, without local fields or spin–orbit coupling. The free electrons' damping isn't calculated, but taken as 0.1 eV. The transitions between bands are smeared by 0.1 eV, and their lifetimes, which would smooth peaks and dips, are left out.", "A reflectance is a flat surface's at normal incidence, and the colour is that of its mirror reflection in daylight. They and ε are means over polarisations. The film is free-standing and has that mean ε, and the sunlight is AM1.5G. The sphere is far smaller than the wavelength, and a value for a range is a mean over photon energy.", "The lowest plasmon is taken as the first energy at which ε₁ rises through zero with an ε₂ under 2, or under 5 if that zero is sharp. The strongest peak of energy loss can lie far higher. Over 8 eV ε₁ often grazes zero, so the plasmon can be many eV wide, and another zero could have counted. Its energy hasn't been tested against measurement."], "values": {"unscreened_plasma_energy_of_free_electrons_eV": 3.01, "least_unscreened_plasma_energy_over_polarisations_eV": 2.16, "polarisation_of_plasmon_and_onset": "across c", "lowest_plasmon_eV": 19.65, "interband_onset_eV": null, "reflectance_percent": {"450 nm": 44, "550 nm": 47, "633 nm": 54, "650 nm": 55}, "permittivity_at_633_nm": {"ε1": -2.9, "ε2": 18}, "interband_ε2": {"0.5 eV": 47, "0.75 eV": 42, "1 eV": 37, "1.25 eV": 31, "1.5 eV": 29, "2 eV": 17, "3 eV": 11, "5 eV": 9.4}, "plasmonic_quality_−ε1/ε2_at_633_nm": 0.16, "colour_CIELAB": {"L*": 75, "a*": 4, "b*": 5, "C*": 6}, "sunlight_absorbed_by_an_opaque_piece_percent": 45, "daylight_through_a_10_nm_film_percent": 30, "width_of_hyperbolic_range_eV": 0.0, "absorption_of_a_small_sphere_in_water_um2_per_um3": {"400 to 700 nm": 16, "700 to 1350 nm": 5.1}, "mean_interband_ε2_from_800_to_2500_nm": 36}, "structure": {"cell": {"a": 3.589, "c": 12.018}, "sites": [["Hf", "2d", "1/3", "2/3", 0.1237], ["Ti", "2d", "1/3", "2/3", 0.3907], ["P", "1a", 0, 0, 0], ["P", "1b", 0, 0, 0.5], ["P", "2d", "1/3", "2/3", 0.7383]], "relaxed_in": "r²SCAN", "starting_structure": "a calculated one from the Open Quantum Materials Database"}, "ground_state": {"method": "r²SCAN", "program": "dft", "energy_above_hull_meV_per_atom": 9, "magnetic_order": "none"}, "notes_on_the_results": {"notes": ["The free electrons' plasma energy is 3.01 eV (3.3 across c and 2.2 along c). The plasmon is given for light polarised across c, where the crystal conducts best. That polarisation's ε₁ first rises through zero at 2.04 eV, but with an ε₂ of 14 that is too damped to count as a plasmon. The lowest zero that is sharp, or has little loss, is the plasmon at 19.65 eV.", "For light polarised across c, the ε₂ of the transitions between bands is already over 1 at 0.3 eV, the lowest energy that is looked at, so no onset is given. A clear window, in which it stays under 1 just above the plasmon, is looked for only where the plasmon lies under 5 eV.", "At 633 nm, by axis, ε is −0.61 + 15i across c and −7.5 + 24i along c. Depending on the polarisation, it reflects 50% across c and 63% along c, a contrast of 13 points.", "The absorption of a small sphere of it in water has no strong, clear peak between 0.5 and 5 eV, but rises to 52 μm² per μm³ by 5 eV. The sphere's plasmon needs ε₁ near −3.5 and a small ε₂.", "From 0.3 eV, the lowest energy that is looked at, to 1.57 eV, ε₁ is negative for one polarisation and positive for another, and that is the widest of several such stretches. But to count as hyperbolic it has to be larger in size than ε₂ in both, and no such range is 0.05 eV wide. Within that stretch it comes nearest at 0.50 eV, where ε is −16 + 53i across c and 17 + 56i along c."]}, "run_times": {"this_property": ["r²SCAN single point with independent-particle optics (8 atoms, 576 k-points, 111 bands, k·p interpolation between the k-points): 98 s on 4 vCPUs (Intel Xeon)."]}}